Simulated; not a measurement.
{"material": "amorphous SiO₂/largely crystalline HfO₂ with an oxide layer of 75% Ge and 25% Be", "family": "dipole layers between amorphous silica and largely crystalline hafnia", "design": {"dopant": "Ge", "codopant": "Be", "share": 25}, "added_cations_1e14_per_cm2": {"Be": 1.81, "Ge": 5.44}, "method": "Learned potentials made this structure. NEP89 quenched the two films, and PET-MAD relaxed them, and then, with every mass set to 25 u, melted the middle of the stack at 5000 K, held it at 3200 K for 4.5 ps, cooled it to 1400 K in 9 ps and then to 100 K, and relaxed it. r²SCAN at 500 eV (PAW, Γ point, dipole correction) then relaxed it for up to 12 steps, towards 0.12 eV/Å. Atoms tagged 0 stayed where the potentials put them, and those tagged 2 moved as one body. The undoped stacks' and crystalline oxides' values were calculated beforehand in the DFT code, with the same PAW files. A threshold shift is the vacuum step of a blank, which is the same stack with a layer of HfO₂, less this stack's.", "check_against_measurements": "This method missed its check: for six elements, differences between mean shifts were 0.32 V off, where 0.25 was allowed and predicting no change gives 0.44. That supports a large change's direction, and not its size. The other quantities are unchecked. No measured shift was compared for Be. No measured shift was compared for Ge.", "limits": "There is no silicon channel, gate metal or fixed charge, and the layer was put at the interface by hand. The potentials have no explicit long-range electrostatics. PET-MAD's energies favour large dipoles more than r²SCAN's do, so it probably exaggerates differences between layers. The slab's free faces can set its gap. The melt's height is fixed by an assumed volume for each oxide, which the added thickness mostly repeats.", "note": "This is one small glass. Its step scatters from glass to glass by 0.6 to 1.2 V, depending on the layer, so only the mean of many is a prediction. A state's shares are as the DFT code divides it among the atoms, and another division would give other shares.", "zero_of_the_shifts": "The blank only adds HfO₂ to HfO₂, which should shift nothing, yet its vacuum step lies 0.26 ± 0.05 V from that of the stack with no layer, for an unknown cause. So the zero of these shifts is unsure by about that much, and those from the blank were mostly more negative than the measured ones. This layer's mean shift is negative from the blank and positive from the stack with no layer, so the calculation doesn't show which way it moves a threshold.", "threshold_shift_of_all_cells_V": {"mean": -0.013, "standard_error": 0.083, "cells": 125, "mean_from_the_stack_with_no_layer": 0.26}, "r2SCAN": {"vacuum_step_hafnia_less_silica_eV": 0.532, "slab_gap_eV": 3.015, "highest_filled_state_shares": {"O": 0.96, "Si": 0.0, "Hf": 0.04, "Ge": 0.0, "Be": 0.0}, "lowest_empty_state_shares": {"O": 0.61, "Si": 0.12, "Hf": 0.06, "Ge": 0.2, "Be": 0.01}, "threshold_shift_V": -2.917, "largest_force_left_eV_per_angstrom": 0.104, "dopants": {"Be": {"effective_coordination_number": 3.31, "oxygen_bond_angstrom": 1.589, "share_of_its_oxygens_on_Si": 0.29, "share_of_its_oxygens_on_Hf": 0.71}, "Ge": {"effective_coordination_number": 4.33, "oxygen_bond_angstrom": 1.782, "share_of_its_oxygens_on_Si": 0.43, "share_of_its_oxygens_on_Hf": 0.52}}, "Si_O_Si_bridges": 38, "oxygens_on_one_Si": 19, "O_O_bonds": 0}, "structure_from_the_learned_potentials": {"cell_angstrom": [10.5, 10.5, 29.0], "elements": "O Si Si Si O O O Si O O O Si Si O Si O Si Si Si O Si O O Si O O O Si Si O O O O O Si O O Si O O Si O O O O Si O O Si O O O O Si O Si O O O Si Si O O Si O O O O O O O O Hf O O Hf O O O O Hf O O Hf Hf O Hf O O O Hf O Hf O O O O O Hf O Hf O O O Hf O O Hf O O Hf Hf O O Hf O O O O Hf Hf O O O O Hf O Hf O O Hf O O O Hf O O O Hf O Hf O O Hf O O Ge O O O Ge O O O O O Ge O Ge Ge Be Ge O O O Be", "tags": "1110001111100100011011100101100111000101100000110010101100000111001000012121221112122112221111122121211122121111212222112211112222121122222211211111111111111111111111", "positions_angstrom": [[3.598, 3.285, 12.634], [3.357, 4.491, 11.545], [6.75, 6.921, 9.317], [1.159, 3.825, 6.166], [6.919, 7.622, 6.182], [6.469, 1.469, 6.403], [5.951, 4.008, 11.706], [7.311, 4.27, 10.893], [9.431, 9.027, 12.231], [7.472, 10.445, 11.071], [4.998, 9.416, 10.863], [8.874, 3.632, 6.492], [10.361, 4.846, 8.667], [3.418, 0.904, 11.162], [3.841, 4.795, 5.97], [1.033, 4.197, 7.753], [7.846, 0.888, 7.081], [7.093, 1.291, 9.961], [4.328, 0.153, 10.09], [4.77, 3.497, 5.571], [10.341, 5.883, 17.639], [9.858, 0.643, 10.504], [2.646, 9.72, 13.264], [8.081, 8.376, 7.066], [1.217, 0.791, 8.403], [3.8, 5.899, 12.226], [1.856, 8.238, 7.584], [5.781, 8.822, 14.421], [0.552, 10.413, 9.635], [8.982, 2.022, 6.785], [10.392, 9.069, 9.035], [4.397, 8.014, 14.211], [6.721, 7.616, 10.829], [5.4, 2.093, 16.417], [2.26, 1.358, 7.3], [3.602, 4.779, 7.569], [3.718, 9.927, 8.793], [9.092, 0.033, 11.802], [2.317, 4.683, 5.378], [7.666, 2.727, 10.343], [2.261, 0.19, 12.071], [7.567, 8.204, 8.625], [1.594, 2.268, 6.151], [10.159, 4.002, 5.54], [4.715, 6.122, 5.648], [6.066, 3.047, 6.454], [10.296, 4.211, 10.124], [5.506, 1.231, 9.803], [0.318, 7.854, 8.059], [0.245, 6.421, 8.833], [0.135, 6.568, 12.053], [8.157, 9.908, 6.524], [1.354, 1.433, 12.61], [4.162, 3.597, 8.511], [8.912, 1.096, 12.972], [6.425, 9.073, 11.433], [7.372, 3.883, 5.93], [3.384, 2.216, 8.112], [7.768, 0.681, 8.666], [3.17, 9.232, 7.417], [5.41, 7.195, 6.658], [3.801, 4.113, 10.026], [7.186, 5.404, 9.711], [9.955, 7.66, 13.091], [5.585, 6.609, 8.173], [2.811, 0.039, 6.524], [1.508, 9.905, 10.841], [9.612, 7.793, 6.938], [8.996, 4.578, 7.814], [4.389, 8.449, 6.726], [5.712, 3.369, 8.026], [5.489, 9.962, 15.489], [4.284, 10.369, 23.194], [8.725, 6.914, 13.752], [5.756, 10.37, 21.809], [8.347, 10.438, 19.478], [2.992, 8.627, 23.566], [8.277, 6.868, 21.614], [9.23, 6.917, 17.05], [4.607, 7.2, 19.326], [8.162, 3.648, 19.313], [8.28, 3.369, 21.616], [2.12, 9.01, 16.908], [4.284, 3.37, 23.196], [6.868, 5.122, 22.1], [4.276, 4.585, 14.886], [2.61, 3.201, 19.339], [5.752, 6.871, 21.807], [0.185, 1.619, 23.617], [0.185, 8.621, 23.619], [2.593, 6.787, 19.419], [0.93, 6.794, 18.376], [5.659, 5.544, 18.396], [2.695, 6.526, 14.929], [1.905, 4.971, 19.989], [3.031, 10.371, 21.608], [5.432, 8.618, 23.622], [7.286, 9.796, 17.815], [9.536, 3.369, 23.197], [6.911, 7.882, 15.093], [1.618, 5.124, 22.095], [1.786, 1.436, 19.728], [8.852, 1.63, 18.161], [4.555, 3.2, 19.226], [1.622, 1.622, 22.093], [0.5, 6.873, 21.804], [0.644, 5.132, 16.454], [6.872, 1.62, 22.102], [0.894, 0.99, 16.994], [4.717, 0.097, 18.566], [8.148, 8.424, 16.596], [2.536, 4.716, 16.164], [5.756, 3.371, 21.81], [6.454, 7.209, 17.581], [1.62, 8.622, 22.092], [0.505, 10.372, 21.803], [0.183, 5.121, 23.619], [5.43, 5.121, 23.622], [1.929, 3.11, 14.903], [5.639, 1.867, 18.342], [9.534, 6.87, 23.196], [8.282, 10.364, 21.616], [7.108, 1.673, 19.87], [6.044, 5.862, 13.764], [3.626, 5.454, 17.797], [1.502, 10.096, 18.546], [3.029, 3.372, 21.612], [9.539, 10.368, 23.196], [8.243, 5.122, 23.57], [8.245, 1.622, 23.571], [2.269, 8.612, 14.954], [2.989, 5.126, 23.566], [7.009, 8.894, 20.03], [8.469, 4.782, 11.88], [6.87, 8.62, 22.1], [3.025, 6.88, 21.61], [0.504, 3.372, 21.804], [2.993, 1.623, 23.565], [4.281, 6.872, 23.195], [5.433, 1.62, 23.622], [5.619, 8.815, 18.685], [2.995, 0.744, 15.579], [8.243, 8.62, 23.572], [5.638, 3.562, 13.624], [9.636, 2.32, 15.473], [1.687, 4.35, 11.834], [9.049, 2.599, 13.887], [10.087, 9.78, 18.88], [10.369, 3.588, 13.129], [6.773, 3.791, 17.896], [9.676, 1.066, 16.682], [2.03, 8.676, 19.885], [7.541, 3.364, 14.063], [0.507, 8.198, 14.2], [9.169, 10.027, 16.006], [9.591, 4.76, 18.594], [4.255, 6.186, 13.967], [5.238, 1.62, 13.763], [10.243, 4.875, 11.765], [1.792, 3.023, 13.17], [7.304, 6.662, 14.084], [4.661, 1.023, 15.277], [6.473, 9.188, 13.015], [6.885, 5.126, 19.958], [2.483, 2.999, 17.322], [2.037, 1.858, 16.205]]}, "structure_after_r2SCAN": {"cell_angstrom": [10.5, 10.5, 29.0], "elements": "O Si Si Si O O O Si O O O Si Si O Si O Si Si Si O Si O O Si O O O Si Si O O O O O Si O O Si O O Si O O O O Si O O Si O O O O Si O Si O O O Si Si O O Si O O O O O O O O Hf O O Hf O O O O Hf O O Hf Hf O Hf O O O Hf O Hf O O O O O Hf O Hf O O O Hf O O Hf O O Hf Hf O O Hf O O O O Hf Hf O O O O Hf O Hf O O Hf O O O Hf O O O Hf O Hf O O Hf O O Ge O O O Ge O O O O O Ge O Ge Ge Be Ge O O O Be", "tags": "1110001111100100011011100101100111000101100000110010101100000111001000012121221112122112221111122121211122121111212222112211112222121122222211211111111111111111111111", "positions_angstrom": [[3.644, 3.235, 12.6], [3.4, 4.46, 11.542], [6.755, 6.911, 9.315], [1.159, 3.825, 6.166], [6.919, 7.622, 6.182], [6.469, 1.469, 6.403], [6.0, 3.968, 11.687], [7.358, 4.262, 10.888], [9.483, 8.993, 12.204], [7.506, 10.43, 11.046], [5.018, 9.453, 10.882], [8.874, 3.632, 6.492], [10.361, 4.846, 8.667], [3.399, 0.931, 11.091], [3.841, 4.795, 5.97], [1.033, 4.197, 7.753], [7.846, 0.888, 7.081], [7.119, 1.289, 9.971], [4.35, 0.166, 10.073], [4.77, 3.497, 5.571], [10.55, 5.715, 17.533], [9.885, 0.636, 10.503], [2.781, 9.671, 13.162], [8.081, 8.376, 7.066], [1.217, 0.791, 8.403], [3.87, 5.863, 12.191], [1.856, 8.238, 7.584], [5.911, 8.771, 14.388], [0.567, 10.404, 9.634], [8.982, 2.022, 6.785], [10.392, 9.069, 9.035], [4.523, 7.98, 14.152], [6.696, 7.61, 10.808], [5.531, 2.082, 16.243], [2.26, 1.358, 7.3], [3.602, 4.779, 7.569], [3.718, 9.927, 8.793], [9.127, -0.002, 11.793], [2.317, 4.683, 5.378], [7.716, 2.72, 10.328], [2.302, 0.156, 12.029], [7.567, 8.204, 8.625], [1.594, 2.268, 6.151], [10.159, 4.002, 5.54], [4.715, 6.122, 5.648], [6.066, 3.047, 6.454], [10.332, 4.189, 10.11], [5.533, 1.237, 9.789], [0.318, 7.854, 8.059], [0.245, 6.421, 8.833], [0.182, 6.539, 11.989], [8.157, 9.908, 6.524], [1.382, 1.372, 12.601], [4.162, 3.597, 8.511], [8.911, 1.064, 12.945], [6.449, 9.075, 11.414], [7.372, 3.883, 5.93], [3.384, 2.216, 8.112], [7.768, 0.681, 8.666], [3.17, 9.232, 7.417], [5.41, 7.195, 6.658], [3.827, 4.107, 10.014], [7.209, 5.4, 9.704], [10.056, 7.632, 13.056], [5.585, 6.609, 8.173], [2.811, 0.039, 6.524], [1.531, 9.866, 10.814], [9.612, 7.793, 6.938], [8.996, 4.578, 7.814], [4.389, 8.449, 6.726], [5.712, 3.369, 8.026], [5.654, 9.931, 15.433], [4.52, 10.19, 23.062], [8.86, 6.882, 13.786], [5.992, 10.191, 21.677], [8.547, 10.276, 19.365], [3.227, 8.447, 23.434], [8.512, 6.689, 21.483], [9.439, 6.766, 16.986], [4.846, 7.065, 19.19], [8.386, 3.483, 19.202], [8.515, 3.19, 21.484], [2.341, 8.903, 16.816], [4.52, 3.19, 23.065], [7.104, 4.943, 21.968], [4.41, 4.523, 14.82], [2.858, 3.037, 19.266], [5.987, 6.691, 21.675], [0.421, 1.44, 23.485], [0.42, 8.441, 23.487], [2.839, 6.631, 19.313], [1.199, 6.588, 18.222], [5.907, 5.393, 18.268], [2.835, 6.465, 14.869], [2.154, 4.807, 19.86], [3.266, 10.191, 21.476], [5.668, 8.439, 23.49], [7.52, 9.632, 17.67], [9.772, 3.19, 23.065], [7.016, 7.811, 15.041], [1.853, 4.945, 21.963], [2.005, 1.276, 19.618], [9.038, 1.478, 18.042], [4.798, 3.012, 19.084], [1.857, 1.442, 21.962], [0.736, 6.694, 21.672], [0.782, 4.977, 16.292], [7.107, 1.44, 21.97], [1.084, 0.869, 16.902], [4.966, -0.027, 18.372], [8.381, 8.266, 16.471], [2.697, 4.613, 16.123], [5.992, 3.191, 21.678], [6.692, 7.054, 17.457], [1.856, 8.443, 21.96], [0.741, 10.192, 21.671], [0.418, 4.942, 23.487], [5.665, 4.942, 23.491], [2.055, 3.02, 14.851], [5.892, 1.733, 18.165], [9.77, 6.691, 23.064], [8.518, 10.184, 21.484], [7.314, 1.506, 19.733], [6.153, 5.831, 13.677], [3.862, 5.31, 17.69], [1.709, 9.965, 18.471], [3.264, 3.193, 21.48], [9.774, 10.188, 23.064], [8.478, 4.943, 23.438], [8.481, 1.443, 23.439], [2.424, 8.552, 14.877], [3.224, 4.947, 23.434], [7.222, 8.732, 19.889], [8.524, 4.779, 11.856], [7.105, 8.441, 21.968], [3.26, 6.7, 21.478], [0.739, 3.193, 21.672], [3.228, 1.444, 23.433], [4.517, 6.692, 23.063], [5.668, 1.44, 23.49], [5.842, 8.671, 18.541], [3.134, 0.654, 15.456], [8.478, 8.44, 23.441], [5.719, 3.472, 13.6], [9.778, 2.204, 15.412], [1.732, 4.322, 11.822], [9.118, 2.549, 13.88], [10.287, 9.646, 18.742], [10.423, 3.537, 13.1], [7.02, 3.649, 17.752], [9.874, 0.908, 16.581], [2.23, 8.512, 19.749], [7.625, 3.339, 14.054], [0.652, 8.163, 14.109], [9.393, 9.882, 15.87], [9.824, 4.586, 18.494], [4.377, 6.14, 13.912], [5.355, 1.52, 13.614], [10.302, 4.837, 11.76], [1.843, 2.967, 13.139], [7.411, 6.608, 14.035], [4.79, 0.955, 15.158], [6.593, 9.162, 12.984], [7.11, 4.956, 19.827], [2.668, 2.881, 17.237], [2.197, 1.762, 16.131]]}, "run_times": ["melt and quench of 2 cells with the learned potential PET-MAD, 64 runs (166 atoms): 2,776 to 7,722 s each on 4 vCPUs (AMD EPYC, Intel Xeon).", "r²SCAN relaxation, 128 runs (166 atoms): 108 to 814 s each on 16 vCPUs (AMD EPYC, Intel Xeon).", "HSE06 single point, 4 runs (166 atoms): 473 to 689 s each on 16 vCPUs (AMD EPYC)."]}